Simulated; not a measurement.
{"step": "cyclo[C(C(C)(CH3))CCHC(CH3)(O)CHCH]* → cyclo[C(C(C)(CH2))CCHC(CH3)(O)CHCH]* + H*", "face": "Ru(10-11)", "about": "Part of a network of reactions for the thermal atomic layer deposition of Ru on itself. The slab was cut from the crystal at rev-vdW-DF2's lattice (a = 2.711, c = 4.276 Å), and is 6.5 Å thick, with its lowest 50% of atoms held. In rev-vdW-DF2 its surface energy is 10% above that of the lowest face that was tried, (0001). In rev-vdW-DF2's tests of this slab with Cl, CO and an adatom, a finer k-mesh than the energies' moved an energy of adsorption by up to 0.02 eV (1.0%), a wider cell (where the site was the same) by 0.008 eV (0.4%), and more held layers by 0.09 eV (4.8%), where the percentages are of those energies' mean size.", "method": "Plane-wave PAW DFT in our DFT code. rev-vdW-DF2 made the structures and vibrations, from starts that learned potentials proposed, and r²SCAN+rVV10, optB88-vdW and RPBE are single points on those structures. optB88-vdW is close kin to rev-vdW-DF2, so their agreement shows little, and RPBE has no dispersion, so it binds large fragments too weakly. A star marks what is adsorbed. Each fragment is alone in its cell on a clean face, where a film that grows is crowded and rough. Energies are electronic, with no zero-point energy unless they say so. The slab is Ru96, with its lowest 48 atoms held, in a cell of 1.59 nm² by 25 Å, with a dipole correction. Its k-mesh is 2×2 shifted for structures and 2×2 shifted for energies, which are extrapolated from a Gaussian smearing of 0.2 eV. Each energy had a search for lower electronic states. rev-vdW-DF2's also tested for a magnet, and the other methods have spin only where it found one. Wavenumbers are with the slab held still, so by the reduced mass the stretch of a bond to one of its atoms is too low, by up to about half where that atom is much the lighter. Reactants and products are each at their lowest found, and apart, from runs that aren't among those timed here. Atoms count as bonded within 1.22 times the sum of their covalent radii plus 0.1 Å, and hollows of different stacking aren't told apart.", "search": "The learned potential PET-MAD began 18 scans and 40 guesses with the bonds half made, and refined the lowest, which it also tried at 24 other places. Another learned potential climbed from 32 copies of the lowest tops. DFT tried 3 of the lowest paths, and a lower one may exist. Moves between sites and conformers are taken to be faster than the step. One calculator jumped between all these structures, which is the likely cause of any warning on its trajectory's energy.", "known_errors": ["Against 15 barriers of small molecules on Ru, Rh, Ir and NiAl, derived from measurements (three are those of functionals that match molecular beams, one of them RPBE), the mean absolute error was 0.41 eV (46% of the mean size) in rev-vdW-DF2, 0.50 (55%) in r²SCAN+rVV10, 0.35 (39%) in optB88-vdW and 0.16 (18%) in RPBE. On average rev-vdW-DF2 put the 7 from the gas 0.56 eV (77%) too low, the 5 splittings on the surface 0.29 eV (31%) too low and the 3 recombinations 0.28 eV (22%) too high. In rev-vdW-DF2, 29 differences between them of over 0.2 eV (0.87 on average) were 58% off, and 86% had the right sign. So rev-vdW-DF2 missed our pass mark (0.2 eV and 25%, with differences under 50% off and 85% right in sign). RPBE met it. Trends between faces are barely tested. No measured case had a halogen, a precursor or a large ligand, or was on Mo or a silicide.", "A random 162 steps were searched again on PET-MAD alone, about three times as hard and from another seed. In rev-vdW-DF2 its top was over 0.1 eV lower (about 14% of a typical barrier) in 24, and that much higher in 11. Only 10 of the lower ones were converged saddles that lead to the products, and those were at most 0.5 eV lower.", "As a test of the program alone, VASP made r²SCAN+rVV10 single points on the same structures for 1099 steps of smaller fragments without spin. Its barriers differed from our DFT code's by a mean 0.004 eV (0.6% of their mean size), and by at most 0.03."], "outcome": "The top is a saddle that was converged on DFT's forces, with a negative curvature along its mode. DFT relaxations from its two sides gave the structures before and after it. Those could stop at 0.05 eV/Å, so either may be a shelf and no true minimum.", "top_above_the_reactants_eV": {"rev-vdW-DF2": 0.56, "r²SCAN+rVV10": 0.57, "optB88-vdW": 0.72, "RPBE": 0.82, "range": "0.26 eV, 39% of their mean size (0.16 eV without RPBE)"}, "reaction_energy_eV": {"rev-vdW-DF2": -0.23, "r²SCAN+rVV10": -0.28, "optB88-vdW": -0.07, "RPBE": 0.05, "range": "0.33 eV, 210% of their mean size (0.21 eV without RPBE)", "signs": "differ, but only by RPBE's"}, "rates": {"about": "By transition-state theory, at kT/h over the highest in free energy of the top and the two sides, with no tunnelling, diffusion or count of equivalent paths. Where two fragments meet, a constant is per site, and is to be multiplied by both coverages. The adsorbate's atoms vibrate harmonically on a rigid slab, with imaginary modes and those under 50 cm⁻¹ raised to that, which understates the entropy of what is loosely bound.", "°C": [200, 300, 400], "forward": {"rev-vdW-DF2_zero_point_change_to_the_top_eV": -0.2, "rev-vdW-DF2_prefactor_over_the_top_at_300_°C_per_s": "1.8e+12", "log10_rate_constant_per_s": {"rev-vdW-DF2": [8.4, 9.1, 9.6], "r²SCAN+rVV10": [8.3, 9.0, 9.6], "optB88-vdW": [6.7, 7.7, 8.4], "RPBE": [5.6, 6.8, 7.7], "range": [2.8, 2.3, 1.9], "range_without_RPBE": [1.7, 1.4, 1.2]}}, "backward": {"rev-vdW-DF2_zero_point_change_to_the_top_eV": 0.0, "rev-vdW-DF2_prefactor_over_the_top_at_300_°C_per_s": "8.6e+12", "log10_rate_constant_per_s": {"rev-vdW-DF2": [4.6, 6.1, 7.1], "r²SCAN+rVV10": [3.9, 5.5, 6.7], "optB88-vdW": [4.5, 6.0, 7.1], "RPBE": [4.7, 6.2, 7.2], "range": [0.8, 0.7, 0.5], "range_without_RPBE": [0.7, 0.6, 0.4]}}}, "in_rev-vdW-DF2": {"apart": {"cyclo[C(C(C)(CH3))CCHC(CH3)(O)CHCH]*": "C to 4 Ru; C to 1 Ru (×5); C to 2 Ru; O to 2 Ru", "cyclo[C(C(C)(CH2))CCHC(CH3)(O)CHCH]*": "C to 4 Ru; C to 1 Ru (×5); C to 2 Ru (×2); O to 2 Ru", "H*": "H to 3 Ru"}, "along_the_path": {"before": {"eV_against_the_top_on_the_structures_mesh": -0.49, "parting_C3–H4_Å": 1.1, "bonded": "C to 4 Ru; C to 1 Ru (×5); C to 2 Ru; O to 2 Ru"}, "top": {"eV_against_the_top_on_the_structures_mesh": 0.0, "parting_C3–H4_Å": 1.51, "bonded": "C to 4 Ru; C to 1 Ru (×5); H to 1 Ru; C to 2 Ru (×2); O to 2 Ru"}, "after": {"eV_against_the_top_on_the_structures_mesh": -0.7, "parting_C3–H4_Å": 3.04, "bonded": "C to 4 Ru; C to 1 Ru (×5); H to 2 Ru; C to 2 Ru (×2); O to 2 Ru"}}, "at_the_top": {"bonds_to_the_slab_Å": {"C1–Ru(s)": [2.14, 2.14, 2.19, 2.2], "C2–Ru(s)": [2.12], "C3–Ru(s)": [2.37], "H4–Ru(s)": [1.72], "C7–Ru(s)": [2.26], "C8–Ru(s)": [2.13, 2.18], "C9–Ru(s)": [2.16], "O16–Ru(s)": [2.1, 2.12], "C17–Ru(s)": [2.12], "C19–Ru(s)": [2.32, 2.53]}, "own_bonds_Å": {"C1–C2": 1.48, "C2–C3": 1.49, "C2–C7": 1.48, "C7–C8": 1.46, "C8–C9": 1.44, "C9–C11": 1.53, "C11–C12": 1.53, "C11–O16": 1.48, "C11–C17": 1.52, "C7–C19": 1.48, "C17–C19": 1.46}, "bader_charge_e": -1.83, "bader_charges_e": {"C1": -0.56, "C2": -0.06, "C3": -0.13, "C7": -0.08, "C8": -0.27, "C9": -0.17, "C11": 0.45, "C12": 0.03, "O16": -0.94, "C17": -0.13, "C19": -0.16}, "work_function_eV": {"clean": 5.2, "with_it": 4.53}, "d_band_centre_of_the_bonded_atoms_when_clean_eV": -1.38, "largest_move_of_a_slab_atom_Å": 0.13, "wavenumbers_cm-1": "980i 137 154 196 212 234 254 285 301 328 354 371 415 442 462 470 489 502 525 542 556 561 624 654 671 698 764 770 786 821 879 909 914 960 996 1019 1038 1070 1076 1119 1168 1197 1225 1233 1276 1314 1336 1350 1375 1425 1436 1683 2630 2940 2941 2959 3007 3014 3019 3022", "structure_Å": "C1 0.00 0.00 0.92; C2 1.25 -0.01 1.72; C3 1.92 -1.26 2.17; H4 3.24 -1.40 1.46; H5 1.24 -2.10 2.34; H6 2.56 -1.11 3.06; C7 2.01 1.26 1.70; C8 3.46 1.27 1.51; C9 4.19 2.49 1.70; H10 5.28 2.39 1.96; C11 3.59 3.79 2.27; C12 4.00 4.00 3.73; H13 3.60 3.19 4.35; H14 5.09 4.03 3.81; H15 3.60 4.96 4.09; O16 4.18 4.93 1.53; C17 2.08 3.79 2.10; H18 1.58 4.55 2.71; C19 1.32 2.56 1.89; H20 0.35 2.51 2.41; Ru(s) 1.71 0.31 -0.33; Ru(s) -0.05 -1.78 -0.27; Ru(s) -2.03 -0.10 0.09; Ru(s) -0.33 1.98 0.07; Ru(s) 2.57 -2.20 0.10; Ru(s) 3.52 2.39 -0.35; Ru(s) 4.33 -0.07 0.10; Ru(s) 5.20 4.52 -0.25; Ru(s) 3.17 6.16 0.13; Ru(s) 1.41 4.03 0.10"}}, "notes": ["Whatever has over nine atoms other than H is in a wider cell than the rest. Each energy is taken against its own cell's clean slab."], "run_times": ["a search for a fragment's poses with the learned potential PET-MAD (116 atoms): 941 s on 16 vCPUs (AMD EPYC).", "a search for a step's saddles with the learned potential PET-MAD (116 atoms): 584 s on 16 vCPUs (Intel Xeon).", "rev-vdW-DF2 search for a saddle and its ends in our DFT code, with the learned potential PET-MAD choosing the steps (116 atoms): 2,906 s on 16 vCPUs (Intel Xeon).", "rev-vdW-DF2 relaxation of a slab in our DFT code (96 atoms): 107 s on 16 vCPUs (Intel Xeon).", "rev-vdW-DF2 single point on a slab in our DFT code, with a search for lower electronic states, 3 runs (96 to 116 atoms): 45 to 1,683 s each on 16 vCPUs (AMD EPYC, Intel Xeon).", "r²SCAN+rVV10 single point on a slab in our DFT code, with a search for lower electronic states, 2 runs (96 to 116 atoms): 381 to 422 s each on 16 vCPUs (AMD EPYC, Intel Xeon).", "optB88-vdW single point on a slab in our DFT code, with a search for lower electronic states, 2 runs (96 to 116 atoms): 58 to 115 s each on 16 vCPUs (AMD EPYC).", "RPBE single point on a slab in our DFT code, with a search for lower electronic states, 2 runs (96 to 116 atoms): 39 to 83 s each on 16 vCPUs (AMD EPYC).", "searches for saddles and their ends with a learned potential, and not DFT (116 atoms): 24 s on one shared H100.", "rev-vdW-DF2 force constants of an adsorbate by finite differences in our DFT code, 4 runs (116 atoms): 902 to 5,801 s each on 16 vCPUs (AMD EPYC, Intel Xeon)."]}